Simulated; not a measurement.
{"formula": "C9H15NO2", "space_group": "P1", "property": "spin–orbit splittings at the band edges", "method": {"name": "r²SCAN with spin–orbit coupling", "program": "dft", "known_error": "In our tests on 11 semiconductors with no atom heavier than tellurium, r²SCAN's split-off energies were typically 5% under the measured ones (in Carrier and Wei, arXiv:cond-mat/0403409), while its gaps are usually too narrow, and its spin splittings have had only one test against measurement (Sakano et al., arXiv:1205.3005)."}, "notes": ["The bands, and so the gap, were made self-consistent with spin–orbit coupling, with no atom moved.", "Coordinates of k are in the reciprocal axes of the conventional cell.", "The remaining notes are on the crystal's structure and ground state.", "In a crystal of molecules, the gap in r²SCAN+rVV10 was typically 35 to 45% narrower than by G₀W₀ in our tests."], "structure": {"cell": {"a": 4.875, "b": 9.853, "c": 9.69, "alpha": 97.79, "beta": 99.53, "gamma": 102.51}, "sites": [["C", "1a", 0, 0, 0], ["C", "1a", 0.0272, 0.1412, 0.4028], ["C", "1a", 0.2092, 0.2349, 0.5405], ["C", "1a", 0.2427, 0.0121, 0.6296], ["C", "1a", 0.2356, 0.2931, 0.0193], ["C", "1a", 0.2933, 0.5722, 0.6017], ["C", "1a", 0.3234, 0.4783, 0.4688], ["C", "1a", 0.3247, 0.0497, 0.0456], ["C", "1a", 0.4384, 0.3528, 0.5092], ["C", "1a", 0.4354, 0.2076, 0.0759], ["C", "1a", 0.5219, 0.5636, 0.3884], ["C", "1a", 0.8223, 0.0174, 0.4331], ["C", "1a", 0.9196, 0.7673, 0.1775], ["C", "1a", 0.8553, 0.5905, 0.9556], ["C", "1a", 0.8992, 0.8429, 0.9365], ["C", "1a", 0.9536, 0.9377, 0.5375], ["C", "1a", 0.9928, 0.7421, 0.0308], ["C", "1a", 0.9961, 0.2159, 0.8963], ["H", "1a", 0.0703, 0.282, 0.6002], ["H", "1a", 0.1111, 0.4378, 0.3984], ["H", "1a", 0.1761, 0.0991, 0.3454], ["H", "1a", 0.1568, 0.5133, 0.6634], ["H", "1a", 0.1301, 0.3232, 0.1066], ["H", "1a", 0.2054, 0.6606, 0.5757], ["H", "1a", 0.2266, 0.7584, 0.045], ["H", "1a", 0.3554, 0.3902, 0.994], ["H", "1a", 0.4078, 0.0077, 0.1382], ["H", "1a", 0.4505, 0.657, 0.3638], ["H", "1a", 0.4174, 0.0113, 0.9567], ["H", "1a", 0.5045, 0.6176, 0.6706], ["H", "1a", 0.5338, 0.3082, 0.4243], ["H", "1a", 0.5368, 0.5005, 0.2893], ["H", "1a", 0.5432, 0.1964, 0.6925], ["H", "1a", 0.611, 0.3919, 0.6037], ["H", "1a", 0.7387, 0.5999, 0.4536], ["H", "1a", 0.691, 0.7628, 0.1695], ["H", "1a", 0.6213, 0.5728, 0.932], ["H", "1a", 0.6638, 0.8154, 0.9077], ["H", "1a", 0.719, 0.0266, 0.8155], ["H", "1a", 0.8013, 0.9024, 0.6043], ["H", "1a", 0.9119, 0.1996, 0.336], ["H", "1a", 0.9692, 0.6865, 0.2377], ["H", "1a", 0.9024, 0.0223, 0.0923], ["H", "1a", 1.0427, 0.8696, 0.2392], ["H", "1a", 0.9807, 0.8411, 0.4764], ["H", "1a", 0.9086, 0.5145, 0.0213], ["H", "1a", 0.9773, 0.8268, 0.8371], ["H", "1a", 0.9229, 0.5665, 0.8551], ["O", "1a", 0.3743, 0.9447, 0.7049], ["O", "1a", 0.569, 0.98, 0.3771], ["O", "1a", 0.6765, 0.2655, 0.1426], ["O", "1a", 0.8932, 0.2798, 0.807], ["N", "1a", 0.3463, 0.1487, 0.6279], ["N", "1a", 0.9005, 0.0772, 0.891]], "relaxed_in": "r²SCAN+rVV10", "starting_structure": "a measured one from the Crystallography Open Database"}, "values": {"r²SCAN_gap_without_the_coupling_eV": 3.91, "r²SCAN_gap_with_the_coupling_eV": 3.91, "valence_top_at": "near k = (0.5, −0.33, 0)", "conduction_bottom_at": "zone-boundary point k = (0.5, 0, 0)", "valence_spin_splitting_meV": 0, "valence_spin_splitting_coefficient_α_eV_Å": "under 0.05", "conduction_spin_splitting_meV": 0, "conduction_spin_splitting_coefficient_α_eV_Å": "under 0.05"}, "ground_state": {"method": "r²SCAN+rVV10", "program": "dft", "energy_above_hull_meV_per_atom": 107, "magnetic_order": "none"}, "notes_on_the_results": {"notes": ["Without the coupling, neither edge is a threefold level that lies clear of the other bands, so no split-off energy is given.", "Spins at the valence edge: the band's two branches lie within 1 meV of each other. Near the zone-boundary point k = (0.5, −0.5, 0) they have no splitting that is linear in k, or one with a coefficient under 0.05 eV Å.", "Spins at the conduction edge: the band's two branches lie within 1 meV of each other. Near the zone-boundary point k = (0.5, 0, 0) they have no splitting that is linear in k, or one with a coefficient under 0.05 eV Å.", "The remaining notes are on the crystal's structure and ground state.", "Its volume ends 9% smaller than in the measured structure from which it began. The calculation leaves out thermal and zero-point expansion."]}, "run_times": {"this_property": ["r²SCAN single point, 2 runs (54 atoms): 9 s (20 k-points) and 33 s (96 k-points) on 16 vCPUs (AMD EPYC).", "r²SCAN single point with band energies, 2 runs (54 atoms, 20 k-points): 20 s (bands at 33 k-points) and 34 s (bands at 114 k-points) on 16 vCPUs (AMD EPYC).", "r²SCAN+SOC single point with band energies (54 atoms, 20 k-points, with a search for the band edges over many further k-points): 90 s on 16 vCPUs (AMD EPYC).", "Together these used 50 vCPU-minutes."]}}